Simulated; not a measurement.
{"material": "amorphous Ti₁O₁.₇₁N₀.₁₉ on GaN", "family": "amorphous insulators on GaN and silicon carbide", "design": {"channel": "GaN", "host": "Ti", "guest": null, "share": 0.3, "nitrogen": 0.1}, "what": "one periodic stack of amorphous Ti₁O₁.₇₁N₀.₁₉ and GaN(0001), with two interfaces", "formula": "Ga120Ti38H18N128O73", "method": "Quenched from the melt with the learned potential PET-MAD, and partly relaxed in r²SCAN with the channel's inner planes held. The barriers use this stack's line-up, HSE06 edges for the channel, and dielectric-dependent PBE0 edges for the vibrating glass. The channel is two mirrored halves, whose backs are capped with hydrogen and face each other across a gap.", "check_against_measurements": {"summary": "Barriers for holes were compared with 18 photoemission values from three groups, mostly of simple oxides on GaN. A change of insulator within one group's values was 0.63 eV off, against 1.03 eV for predicting no change, but among the metal oxides alone it was hardly better than predicting no change. Barriers for electrons failed the same check (1.6 eV off, no better than no change), and oxynitrides, the interface's own dipole and the other properties are unchecked.", "properties": {"barrier for holes": {"bar": "missed, with an error in a change of 0.63 eV, where 0.5 was allowed and predicting no change gives 1.03", "least_change_taken_as_resolved": "0.65 eV"}}, "failed": {"barrier for electrons": "an error in a change of 1.63 eV, against a bar of 0.50 and 1.60 for predicting no change"}}, "known_limit": "Against 12 measured cases on GaN and SiC, ten of this method's conduction edges were within about 0.8 eV, as often high as low. MgO's was about 3 eV too low, and that of an oxide of Al and Ti 1.5 eV too high. So a change in the barrier for electrons between insulators was no better than predicting none.", "caveats": ["By our own rule, a cell is partly crystallised if its cations' strongest Bragg peak is over half a perfect crystal's. Glassy ones have 0.15 to 0.4 of it, and some lie between.", "The hybrid's gaps of these glasses can miss those of real films by about 2 eV either way. Silica's is 9.9 eV against a measured 8.9 (Afanas'ev and Stesmans, 2000), and MgO's barriers on GaN are 2.3 eV for holes and 0.1 for electrons, against a measured 1.2 and 2.8 (Supardan and colleagues, 2019)."], "against_photoemission": "This very pair wasn't compared. In the check's TiO₂ on GaN, the insulator's conduction edge over the channel's valence edge is 0.53 eV above one group's measured value, and the barrier for holes is 0.34 eV above one group's measured value. Nitrogen moves the valence edge, and this design may miss by another amount.", "quench_ps": 13.8, "partly_crystallised": false, "strongest_bragg_peak_of_the_cations": 0.329, "barriers_ev": {"electrons": 0.442, "holes": 0.317}, "r2scan_gap_at_one_k_point_ev": 2.231, "largest_force_left_ev_angstrom": 0.448, "structure_from_learned_potential": {"lattice_angstrom": [[9.567, 5.524, 0.0], [-9.567, 5.524, 0.0], [0.0, 0.0, 46.318]], "sites_fractional": [["Ga", 0.994, 0.5012, 0.6075], ["Ga", 0.1694, 0.839, 0.6055], ["Ga", 0.0, 0.0038, 0.6051], ["Ga", 0.1667, 0.3372, 0.6051], ["Ga", 0.3292, 0.6678, 0.6053], ["Ga", 0.3354, 0.176, 0.6059], ["Ga", 0.4981, 0.5058, 0.6057], ["Ga", 0.6639, 0.8364, 0.6061], ["Ga", 0.502, 0.0058, 0.6035], ["Ga", 0.6676, 0.3434, 0.6058], ["Ga", 0.8371, 0.6749, 0.6049], ["Ga", 0.8365, 0.1725, 0.6053], ["N", 0.1613, 0.6675, 0.5926], ["N", 0.3354, 0.0078, 0.5921], ["N", 0.1661, 0.1699, 0.5919], ["N", 0.3331, 0.5034, 0.5911], ["N", 0.4969, 0.8345, 0.5916], ["N", 0.5011, 0.3411, 0.5911], ["N", 0.6674, 0.6718, 0.5926], ["N", 0.8313, 0.0026, 0.592], ["N", 0.6705, 0.1766, 0.5921], ["N", 0.8332, 0.5071, 0.5914], ["N", 0.0038, 0.8391, 0.5913], ["N", 0.0002, 0.3385, 0.5919], ["Ga", 0.1654, 0.6661, 0.5502], ["Ga", 0.3333, 0.0012, 0.5497], ["Ga", 0.1668, 0.1671, 0.5498], ["Ga", 0.3335, 0.5003, 0.5495], ["Ga", 0.4995, 0.8328, 0.5496], ["Ga", 0.5004, 0.3345, 0.5496], ["Ga", 0.6666, 0.667, 0.55], ["Ga", 0.833, 0.0002, 0.5498], ["Ga", 0.6678, 0.1688, 0.5497], ["Ga", 0.8336, 0.5007, 0.5497], ["Ga", 0.0007, 0.8339, 0.5495], ["Ga", 0.0002, 0.3344, 0.5499], ["N", 0.0, 0.5, 0.5359], ["N", 0.1667, 0.8333, 0.5359], ["N", 0.0, 0.0, 0.5359], ["N", 0.1667, 0.3333, 0.5359], ["N", 0.3333, 0.6667, 0.5359], ["N", 0.3333, 0.1667, 0.5359], ["N", 0.5, 0.5, 0.5359], ["N", 0.6667, 0.8333, 0.5359], ["N", 0.5, 0.0, 0.5359], ["N", 0.6667, 0.3333, 0.5359], ["N", 0.8333, 0.6667, 0.5359], ["N", 0.8333, 0.1667, 0.5359], ["Ga", 0.0, 0.5, 0.4936], ["Ga", 0.1667, 0.8333, 0.4936], ["Ga", 0.0, 0.0, 0.4936], ["Ga", 0.1667, 0.3333, 0.4936], ["Ga", 0.3333, 0.6667, 0.4936], ["Ga", 0.3333, 0.1667, 0.4936], ["Ga", 0.5, 0.5, 0.4936], ["Ga", 0.6667, 0.8333, 0.4936], ["Ga", 0.5, 0.0, 0.4936], ["Ga", 0.6667, 0.3333, 0.4936], ["Ga", 0.8333, 0.6667, 0.4936], ["Ga", 0.8333, 0.1667, 0.4936], ["N", 0.1667, 0.6667, 0.4798], ["N", 0.3333, 1.0, 0.4798], ["N", 0.1667, 0.1667, 0.4798], ["N", 0.3333, 0.5, 0.4798], ["N", 0.5, 0.8333, 0.4798], ["N", 0.5, 0.3333, 0.4798], ["N", 0.6667, 0.6667, 0.4798], ["N", 0.8333, 1.0, 0.4798], ["N", 0.6667, 0.1667, 0.4798], ["N", 0.8333, 0.5, 0.4798], ["N", 0.0, 0.8333, 0.4798], ["N", 1.0, 0.3333, 0.4798], ["Ga", 0.1667, 0.6667, 0.4375], ["Ga", 0.3333, 1.0, 0.4375], ["Ga", 0.1667, 0.1667, 0.4375], ["Ga", 0.3333, 0.5, 0.4375], ["Ga", 0.5, 0.8333, 0.4375], ["Ga", 0.5, 0.3333, 0.4375], ["Ga", 0.6667, 0.6667, 0.4375], ["Ga", 0.8333, 1.0, 0.4375], ["Ga", 0.6667, 0.1667, 0.4375], ["Ga", 0.8333, 0.5, 0.4375], ["Ga", 0.0, 0.8333, 0.4375], ["Ga", 1.0, 0.3333, 0.4375], ["N", 0.0, 0.5, 0.4237], ["N", 0.1667, 0.8333, 0.4237], ["N", 0.0, 0.0, 0.4237], ["N", 0.1667, 0.3333, 0.4237], ["N", 0.3333, 0.6667, 0.4237], ["N", 0.3333, 0.1667, 0.4237], ["N", 0.5, 0.5, 0.4237], ["N", 0.6667, 0.8333, 0.4237], ["N", 0.5, 0.0, 0.4237], ["N", 0.6667, 0.3333, 0.4237], ["N", 0.8333, 0.6667, 0.4237], ["N", 0.8333, 0.1667, 0.4237], ["Ga", 0.0, 0.5, 0.3815], ["Ga", 0.1667, 0.8333, 0.3815], ["Ga", 0.0, 0.0, 0.3815], ["Ga", 0.1667, 0.3333, 0.3815], ["Ga", 0.3333, 0.6667, 0.3815], ["Ga", 0.3333, 0.1667, 0.3815], ["Ga", 0.5, 0.5, 0.3815], ["Ga", 0.6667, 0.8333, 0.3815], ["Ga", 0.5, 0.0, 0.3815], ["Ga", 0.6667, 0.3333, 0.3815], ["Ga", 0.8333, 0.6667, 0.3815], ["Ga", 0.8333, 0.1667, 0.3815], ["N", 0.1667, 0.6667, 0.3677], ["N", 0.3333, 1.0, 0.3677], ["N", 0.1667, 0.1667, 0.3677], ["N", 0.3333, 0.5, 0.3677], ["N", 0.5, 0.8333, 0.3677], ["N", 0.5, 0.3333, 0.3677], ["N", 0.6667, 0.6667, 0.3677], ["N", 0.8333, 1.0, 0.3677], ["N", 0.6667, 0.1667, 0.3677], ["N", 0.8333, 0.5, 0.3677], ["N", 0.0, 0.8333, 0.3677], ["N", 1.0, 0.3333, 0.3677], ["H", 0.3333, 1.0, 0.3456], ["H", 0.1667, 0.1667, 0.3456], ["H", 0.3333, 0.5, 0.3456], ["H", 0.5, 0.8333, 0.3456], ["H", 0.6667, 0.6667, 0.3456], ["H", 0.6667, 0.1667, 0.3456], ["H", 0.8333, 0.5, 0.3456], ["H", 0.0, 0.8333, 0.3456], ["H", 1.0, 0.3333, 0.3456], ["Ga", 0.9984, 0.4973, 0.0026], ["Ga", 0.1644, 0.8291, 0.0005], ["Ga", 0.9993, 0.9965, 0.999], ["Ga", 0.1636, 0.3312, 0.9982], ["Ga", 0.3344, 0.6627, 0.0009], ["Ga", 0.3292, 0.1615, 0.0021], ["Ga", 0.4995, 0.494, 0.9998], ["Ga", 0.6681, 0.8294, 0.9994], ["Ga", 0.4986, 0.0003, 0.9966], ["Ga", 0.6701, 0.3307, 0.0], ["Ga", 0.8334, 0.6658, 0.0004], ["Ga", 0.8307, 0.1617, 0.0033], ["N", 0.1673, 0.6645, 0.0139], ["N", 0.3319, 0.9946, 0.0139], ["N", 0.1641, 0.1665, 0.0134], ["N", 0.3315, 0.4931, 0.0136], ["N", 0.5014, 0.8343, 0.0117], ["N", 0.5001, 0.3273, 0.0138], ["N", 0.664, 0.6615, 0.0139], ["N", 0.8336, 0.9953, 0.0143], ["N", 0.6637, 0.1613, 0.0143], ["N", 0.832, 0.499, 0.0145], ["N", 0.0004, 0.8329, 0.0145], ["N", 0.0001, 0.3311, 0.0145], ["Ga", 0.1671, 0.667, 0.0563], ["Ga", 0.3338, 0.999, 0.0559], ["Ga", 0.1658, 0.1668, 0.0558], ["Ga", 0.333, 0.4983, 0.0558], ["Ga", 0.501, 0.8347, 0.0551], ["Ga", 0.5004, 0.3329, 0.056], ["Ga", 0.6663, 0.666, 0.0559], ["Ga", 0.8336, 0.9986, 0.0562], ["Ga", 0.6653, 0.1656, 0.0562], ["Ga", 0.8326, 0.5, 0.0564], ["Ga", 0.0003, 0.8337, 0.0562], ["Ga", 0.0009, 0.3332, 0.0565], ["N", 0.0, 0.5, 0.0699], ["N", 0.1667, 0.8333, 0.0699], ["N", 0.0, 0.0, 0.0699], ["N", 0.1667, 0.3333, 0.0699], ["N", 0.3333, 0.6667, 0.0699], ["N", 0.3333, 0.1667, 0.0699], ["N", 0.5, 0.5, 0.0699], ["N", 0.6667, 0.8333, 0.0699], ["N", 0.5, 0.0, 0.0699], ["N", 0.6667, 0.3333, 0.0699], ["N", 0.8333, 0.6667, 0.0699], ["N", 0.8333, 0.1667, 0.0699], ["Ga", 0.0, 0.5, 0.1121], ["Ga", 0.1667, 0.8333, 0.1121], ["Ga", 0.0, 0.0, 0.1121], ["Ga", 0.1667, 0.3333, 0.1121], ["Ga", 0.3333, 0.6667, 0.1121], ["Ga", 0.3333, 0.1667, 0.1121], ["Ga", 0.5, 0.5, 0.1121], ["Ga", 0.6667, 0.8333, 0.1121], ["Ga", 0.5, 0.0, 0.1121], ["Ga", 0.6667, 0.3333, 0.1121], ["Ga", 0.8333, 0.6667, 0.1121], ["Ga", 0.8333, 0.1667, 0.1121], ["N", 0.1667, 0.6667, 0.126], ["N", 0.3333, 1.0, 0.126], ["N", 0.1667, 0.1667, 0.126], ["N", 0.3333, 0.5, 0.126], ["N", 0.5, 0.8333, 0.126], ["N", 0.5, 0.3333, 0.126], ["N", 0.6667, 0.6667, 0.126], ["N", 0.8333, 1.0, 0.126], ["N", 0.6667, 0.1667, 0.126], ["N", 0.8333, 0.5, 0.126], ["N", 0.0, 0.8333, 0.126], ["N", 1.0, 0.3333, 0.126], ["Ga", 0.1667, 0.6667, 0.1682], ["Ga", 0.3333, 1.0, 0.1682], ["Ga", 0.1667, 0.1667, 0.1682], ["Ga", 0.3333, 0.5, 0.1682], ["Ga", 0.5, 0.8333, 0.1682], ["Ga", 0.5, 0.3333, 0.1682], ["Ga", 0.6667, 0.6667, 0.1682], ["Ga", 0.8333, 1.0, 0.1682], ["Ga", 0.6667, 0.1667, 0.1682], ["Ga", 0.8333, 0.5, 0.1682], ["Ga", 0.0, 0.8333, 0.1682], ["Ga", 1.0, 0.3333, 0.1682], ["N", 0.0, 0.5, 0.182], ["N", 0.1667, 0.8333, 0.182], ["N", 0.0, 0.0, 0.182], ["N", 0.1667, 0.3333, 0.182], ["N", 0.3333, 0.6667, 0.182], ["N", 0.3333, 0.1667, 0.182], ["N", 0.5, 0.5, 0.182], ["N", 0.6667, 0.8333, 0.182], ["N", 0.5, 0.0, 0.182], ["N", 0.6667, 0.3333, 0.182], ["N", 0.8333, 0.6667, 0.182], ["N", 0.8333, 0.1667, 0.182], ["Ga", 0.0, 0.5, 0.2243], ["Ga", 0.1667, 0.8333, 0.2243], ["Ga", 0.0, 0.0, 0.2243], ["Ga", 0.1667, 0.3333, 0.2243], ["Ga", 0.3333, 0.6667, 0.2243], ["Ga", 0.3333, 0.1667, 0.2243], ["Ga", 0.5, 0.5, 0.2243], ["Ga", 0.6667, 0.8333, 0.2243], ["Ga", 0.5, 0.0, 0.2243], ["Ga", 0.6667, 0.3333, 0.2243], ["Ga", 0.8333, 0.6667, 0.2243], ["Ga", 0.8333, 0.1667, 0.2243], ["N", 0.1667, 0.6667, 0.2381], ["N", 0.3333, 1.0, 0.2381], ["N", 0.1667, 0.1667, 0.2381], ["N", 0.3333, 0.5, 0.2381], ["N", 0.5, 0.8333, 0.2381], ["N", 0.5, 0.3333, 0.2381], ["N", 0.6667, 0.6667, 0.2381], ["N", 0.8333, 1.0, 0.2381], ["N", 0.6667, 0.1667, 0.2381], ["N", 0.8333, 0.5, 0.2381], ["N", 0.0, 0.8333, 0.2381], ["N", 1.0, 0.3333, 0.2381], ["H", 0.3333, 1.0, 0.2601], ["H", 0.1667, 0.1667, 0.2601], ["H", 0.3333, 0.5, 0.2601], ["H", 0.5, 0.8333, 0.2601], ["H", 0.6667, 0.6667, 0.2601], ["H", 0.6667, 0.1667, 0.2601], ["H", 0.8333, 0.5, 0.2601], ["H", 0.0, 0.8333, 0.2601], ["H", 1.0, 0.3333, 0.2601], ["N", 0.9304, 0.4639, 0.6468], ["O", 0.4882, 0.5237, 0.6467], ["O", 0.3425, 0.9502, 0.8227], ["O", 0.8109, 0.8414, 0.6911], ["O", 0.5128, 0.3512, 0.7947], ["O", 0.0011, 0.1271, 0.7077], ["O", 0.1564, 0.612, 0.918], ["O", 0.704, 0.8221, 0.9607], ["O", 0.3549, 0.0873, 0.7805], ["Ti", 0.601, 0.8686, 0.8416], ["Ti", 0.8063, 0.7112, 0.8241], ["O", 0.9946, 0.987, 0.6444], ["O", 0.5759, 0.2408, 0.7446], ["O", 0.8754, 0.9969, 0.9115], ["O", 0.3183, 0.14, 0.9613], ["Ti", 0.092, 0.8695, 0.8741], ["O", 0.6336, 0.9235, 0.7003], ["Ti", 0.8448, 0.3522, 0.9389], ["Ti", 0.672, 0.0191, 0.6627], ["O", 0.305, 0.6415, 0.6444], ["N", 0.4542, 0.6421, 0.6946], ["O", 0.9827, 0.7709, 0.9117], ["Ti", 0.7817, 0.9057, 0.7859], ["Ti", 0.7937, 0.1873, 0.7786], ["Ti", 0.555, 0.1377, 0.7106], ["O", 0.7011, 0.7912, 0.8461], ["N", 0.6872, 0.6383, 0.913], ["O", 0.9897, 0.1495, 0.8565], ["O", 0.4777, 0.9617, 0.7436], ["Ti", 0.0252, 0.6454, 0.9335], ["O", 0.1021, 0.6104, 0.7508], ["Ti", 0.8019, 0.5946, 0.8909], ["O", 0.6942, 0.7106, 0.7876], ["O", 0.6544, 0.8395, 0.6466], ["Ti", 0.5013, 0.1957, 0.9447], ["O", 0.9009, 0.1156, 0.7971], ["O", 0.6675, 0.5494, 0.6856], ["O", 0.136, 0.0036, 0.8452], ["Ti", 0.2719, 0.4994, 0.6671], ["N", 0.0145, 0.0089, 0.957], ["O", 0.2038, 0.1903, 0.8086], ["O", 0.8349, 0.9046, 0.7487], ["Ti", 0.2202, 0.8674, 0.6824], ["O", 0.1683, 0.3515, 0.6445], ["O", 0.1701, 0.7774, 0.8617], ["Ti", 0.9607, 0.8618, 0.6713], ["O", 0.5009, 0.4698, 0.9608], ["O", 0.354, 0.4892, 0.9132], ["O", 0.4109, 0.7523, 0.8473], ["Ti", 0.1645, 0.9839, 0.9421], ["O", 0.1504, 0.9921, 0.6913], ["Ti", 0.3089, 0.1015, 0.8219], ["O", 0.2648, 0.1884, 0.7391], ["O", 0.4545, 0.2155, 0.8433], ["Ti", 0.8434, 0.5543, 0.6725], ["O", 0.6319, 0.5431, 0.8271], ["Ti", 0.9187, 0.3394, 0.6729], ["Ti", 0.9433, 0.5077, 0.8009], ["Ti", 0.0345, 0.0941, 0.8227], ["O", 0.2171, 0.4458, 0.7497], ["O", 0.7946, 0.3875, 0.8247], ["O", 0.133, 0.3243, 0.9561], ["O", 0.9054, 0.6505, 0.8026], ["Ti", 0.5054, 0.3594, 0.6652], ["O", 0.2012, 0.0022, 0.9047], ["Ti", 0.8221, 0.9985, 0.7196], ["O", 0.863, 0.6901, 0.9613], ["O", 0.9888, 0.49, 0.9622], ["O", 0.873, 0.4421, 0.7009], ["N", 0.6811, 0.314, 0.9592], ["Ti", 0.2677, 0.753, 0.8296], ["O", 0.6582, 0.3836, 0.6449], ["Ti", 0.8569, 0.105, 0.8835], ["O", 0.3647, 0.2283, 0.6441], ["Ti", 0.8139, 0.7942, 0.9374], ["O", 0.4859, 0.4631, 0.7505], ["O", 0.8436, 0.1639, 0.9632], ["O", 0.6815, 0.4409, 0.871], ["O", 0.6192, 0.128, 0.7938], ["O", 0.3416, 0.7851, 0.7889], ["Ti", 0.187, 0.1722, 0.7057], ["O", 0.6294, 0.9076, 0.8019], ["Ti", 0.6126, 0.6814, 0.6743], ["O", 0.3062, 0.3662, 0.6959], ["Ti", 0.0647, 0.5878, 0.713], ["N", 0.8676, 0.4947, 0.9153], ["O", 0.8603, 0.7001, 0.6452], ["Ti", 0.3699, 0.5047, 0.729], ["N", 0.0099, 0.7089, 0.6904], ["Ti", 0.2315, 0.5112, 0.9351], ["O", 0.1528, 0.8249, 0.9597], ["O", 0.9133, 0.2498, 0.9118], ["Ti", 0.6265, 0.3721, 0.8346], ["Ti", 0.243, 0.5953, 0.7764], ["O", 0.3848, 0.5553, 0.7962], ["O", 0.7132, 0.181, 0.6885], ["Ti", 0.509, 0.4728, 0.9227], ["Ti", 0.529, 0.5361, 0.7908], ["O", 0.4911, 0.0325, 0.9572], ["O", 0.4886, 0.2431, 0.695], ["N", 0.1322, 0.5726, 0.811], ["O", 0.4124, 0.9741, 0.6932], ["O", 0.3279, 0.6283, 0.9622], ["O", 0.2515, 0.7278, 0.7021], ["O", 0.105, 0.4574, 0.6904], ["O", 0.8416, 0.1625, 0.6463], ["O", 0.1943, 0.8574, 0.645], ["O", 0.9183, 0.9048, 0.81], ["Ti", 0.4427, 0.2641, 0.7597], ["Ti", 0.4494, 0.9842, 0.7825], ["O", 0.5387, 0.0125, 0.6424], ["O", 0.4095, 0.6911, 0.7449], ["O", 0.7756, 0.1048, 0.744], ["O", 0.8907, 0.3701, 0.773], ["Ti", 0.9669, 0.1466, 0.9415], ["Ti", 0.4409, 0.8104, 0.7154], ["O", 0.6886, 0.0236, 0.8668], ["O", 0.492, 0.2995, 0.9148], ["O", 0.9003, 0.7296, 0.8599]]}, "structure_after_r2scan": {"lattice_angstrom": [[9.567, 5.524, 0.0], [-9.567, 5.524, 0.0], [0.0, 0.0, 46.318]], "sites_fractional": [["Ga", 0.9927, 0.4989, 0.6077], ["Ga", 0.1694, 0.8374, 0.606], ["Ga", 0.0009, 0.0028, 0.6053], ["Ga", 0.1666, 0.3362, 0.6052], ["Ga", 0.3285, 0.6661, 0.6058], ["Ga", 0.335, 0.1754, 0.6057], ["Ga", 0.4992, 0.5052, 0.6056], ["Ga", 0.6642, 0.8353, 0.6062], ["Ga", 0.5031, 0.0048, 0.604], ["Ga", 0.6668, 0.3422, 0.6063], ["Ga", 0.8378, 0.6738, 0.6051], ["Ga", 0.8359, 0.1708, 0.606], ["N", 0.1611, 0.6662, 0.5927], ["N", 0.3358, 0.0066, 0.5926], ["N", 0.166, 0.1694, 0.5918], ["N", 0.3332, 0.5026, 0.5913], ["N", 0.4967, 0.8329, 0.5918], ["N", 0.5016, 0.3404, 0.5911], ["N", 0.6686, 0.6715, 0.5925], ["N", 0.8319, 0.0019, 0.5924], ["N", 0.6708, 0.1759, 0.5923], ["N", 0.8325, 0.5057, 0.5916], ["N", 0.0043, 0.8381, 0.5914], ["N", 0.9994, 0.3367, 0.5921], ["Ga", 0.1653, 0.666, 0.5503], ["Ga", 0.3334, 0.001, 0.55], ["Ga", 0.1667, 0.1671, 0.5498], ["Ga", 0.3335, 0.5002, 0.5496], ["Ga", 0.4994, 0.8326, 0.5498], ["Ga", 0.5006, 0.3345, 0.5496], ["Ga", 0.6669, 0.6671, 0.55], ["Ga", 0.8331, 0.0002, 0.55], ["Ga", 0.668, 0.1689, 0.55], ["Ga", 0.8334, 0.5006, 0.5499], ["Ga", 0.0007, 0.8338, 0.5496], ["Ga", 0.9999, 0.3341, 0.55], ["N", 0.0, 0.5, 0.5359], ["N", 0.1667, 0.8333, 0.5359], ["N", 0.0, 0.0, 0.5359], ["N", 0.1667, 0.3333, 0.5359], ["N", 0.3333, 0.6667, 0.5359], ["N", 0.3333, 0.1667, 0.5359], ["N", 0.5, 0.5, 0.5359], ["N", 0.6667, 0.8333, 0.5359], ["N", 0.5, 0.0, 0.5359], ["N", 0.6667, 0.3333, 0.5359], ["N", 0.8333, 0.6667, 0.5359], ["N", 0.8333, 0.1667, 0.5359], ["Ga", 0.0, 0.5, 0.4936], ["Ga", 0.1667, 0.8333, 0.4936], ["Ga", 0.0, 0.0, 0.4936], ["Ga", 0.1667, 0.3333, 0.4936], ["Ga", 0.3333, 0.6667, 0.4936], ["Ga", 0.3333, 0.1667, 0.4936], ["Ga", 0.5, 0.5, 0.4936], ["Ga", 0.6667, 0.8333, 0.4936], ["Ga", 0.5, 0.0, 0.4936], ["Ga", 0.6667, 0.3333, 0.4936], ["Ga", 0.8333, 0.6667, 0.4936], ["Ga", 0.8333, 0.1667, 0.4936], ["N", 0.1667, 0.6667, 0.4798], ["N", 0.3333, 1.0, 0.4798], ["N", 0.1667, 0.1667, 0.4798], ["N", 0.3333, 0.5, 0.4798], ["N", 0.5, 0.8333, 0.4798], ["N", 0.5, 0.3333, 0.4798], ["N", 0.6667, 0.6667, 0.4798], ["N", 0.8333, 1.0, 0.4798], ["N", 0.6667, 0.1667, 0.4798], ["N", 0.8333, 0.5, 0.4798], ["N", 0.0, 0.8333, 0.4798], ["N", 1.0, 0.3333, 0.4798], ["Ga", 0.1667, 0.6667, 0.4375], ["Ga", 0.3333, 1.0, 0.4375], ["Ga", 0.1667, 0.1667, 0.4375], ["Ga", 0.3333, 0.5, 0.4375], ["Ga", 0.5, 0.8333, 0.4375], ["Ga", 0.5, 0.3333, 0.4375], ["Ga", 0.6667, 0.6667, 0.4375], ["Ga", 0.8333, 1.0, 0.4375], ["Ga", 0.6667, 0.1667, 0.4375], ["Ga", 0.8333, 0.5, 0.4375], ["Ga", 0.0, 0.8333, 0.4375], ["Ga", 1.0, 0.3333, 0.4375], ["N", 0.0, 0.5, 0.4237], ["N", 0.1667, 0.8333, 0.4237], ["N", 0.0, 0.0, 0.4237], ["N", 0.1667, 0.3333, 0.4237], ["N", 0.3333, 0.6667, 0.4237], ["N", 0.3333, 0.1667, 0.4237], ["N", 0.5, 0.5, 0.4237], ["N", 0.6667, 0.8333, 0.4237], ["N", 0.5, 0.0, 0.4237], ["N", 0.6667, 0.3333, 0.4237], ["N", 0.8333, 0.6667, 0.4237], ["N", 0.8333, 0.1667, 0.4237], ["Ga", 0.0, 0.5, 0.3815], ["Ga", 0.1667, 0.8333, 0.3815], ["Ga", 0.0, 0.0, 0.3815], ["Ga", 0.1667, 0.3333, 0.3815], ["Ga", 0.3333, 0.6667, 0.3815], ["Ga", 0.3333, 0.1667, 0.3815], ["Ga", 0.5, 0.5, 0.3815], ["Ga", 0.6667, 0.8333, 0.3815], ["Ga", 0.5, 0.0, 0.3815], ["Ga", 0.6667, 0.3333, 0.3815], ["Ga", 0.8333, 0.6667, 0.3815], ["Ga", 0.8333, 0.1667, 0.3815], ["N", 0.1667, 0.6667, 0.3677], ["N", 0.3333, 1.0, 0.3677], ["N", 0.1667, 0.1667, 0.3677], ["N", 0.3333, 0.5, 0.3677], ["N", 0.5, 0.8333, 0.3677], ["N", 0.5, 0.3333, 0.3677], ["N", 0.6667, 0.6667, 0.3677], ["N", 0.8333, 1.0, 0.3677], ["N", 0.6667, 0.1667, 0.3677], ["N", 0.8333, 0.5, 0.3677], ["N", 0.0, 0.8333, 0.3677], ["N", 1.0, 0.3333, 0.3677], ["H", 0.3333, 1.0, 0.3456], ["H", 0.1667, 0.1667, 0.3456], ["H", 0.3333, 0.5, 0.3456], ["H", 0.5, 0.8333, 0.3456], ["H", 0.6667, 0.6667, 0.3456], ["H", 0.6667, 0.1667, 0.3456], ["H", 0.8333, 0.5, 0.3456], ["H", 0.0, 0.8333, 0.3456], ["H", 1.0, 0.3333, 0.3456], ["Ga", 0.999, 0.4967, 0.0026], ["Ga", 0.1659, 0.829, 0.0005], ["Ga", 0.0014, 0.9968, 0.9991], ["Ga", 0.1648, 0.3313, 0.9982], ["Ga", 0.3359, 0.6624, 0.0006], ["Ga", 0.3314, 0.1628, 0.0021], ["Ga", 0.5011, 0.4945, 0.9996], ["Ga", 0.6699, 0.8286, 0.9987], ["Ga", 0.4995, 0.0002, 0.9965], ["Ga", 0.671, 0.3304, 0.9998], ["Ga", 0.8349, 0.6658, 0.9997], ["Ga", 0.8314, 0.161, 0.0033], ["N", 0.1686, 0.6641, 0.0138], ["N", 0.3328, 0.9951, 0.0139], ["N", 0.166, 0.1672, 0.0135], ["N", 0.3329, 0.493, 0.0136], ["N", 0.5032, 0.834, 0.0115], ["N", 0.5018, 0.3281, 0.0139], ["N", 0.666, 0.6617, 0.0137], ["N", 0.8346, 0.9944, 0.0142], ["N", 0.6646, 0.1609, 0.0144], ["N", 0.833, 0.499, 0.0143], ["N", 0.0015, 0.8323, 0.0143], ["N", 0.001, 0.3307, 0.0145], ["Ga", 0.1673, 0.6671, 0.0562], ["Ga", 0.3338, 0.999, 0.0558], ["Ga", 0.1661, 0.1671, 0.0558], ["Ga", 0.333, 0.4982, 0.0557], ["Ga", 0.5013, 0.8348, 0.0549], ["Ga", 0.5006, 0.333, 0.0559], ["Ga", 0.6667, 0.6661, 0.0557], ["Ga", 0.8336, 0.9983, 0.0561], ["Ga", 0.6653, 0.1655, 0.0561], ["Ga", 0.8325, 0.5001, 0.0562], ["Ga", 0.0001, 0.8335, 0.056], ["Ga", 0.001, 0.3331, 0.0565], ["N", 0.0, 0.5, 0.0699], ["N", 0.1667, 0.8333, 0.0699], ["N", 0.0, 0.0, 0.0699], ["N", 0.1667, 0.3333, 0.0699], ["N", 0.3333, 0.6667, 0.0699], ["N", 0.3333, 0.1667, 0.0699], ["N", 0.5, 0.5, 0.0699], ["N", 0.6667, 0.8333, 0.0699], ["N", 0.5, 0.0, 0.0699], ["N", 0.6667, 0.3333, 0.0699], ["N", 0.8333, 0.6667, 0.0699], ["N", 0.8333, 0.1667, 0.0699], ["Ga", 0.0, 0.5, 0.1121], ["Ga", 0.1667, 0.8333, 0.1121], ["Ga", 0.0, 0.0, 0.1121], ["Ga", 0.1667, 0.3333, 0.1121], ["Ga", 0.3333, 0.6667, 0.1121], ["Ga", 0.3333, 0.1667, 0.1121], ["Ga", 0.5, 0.5, 0.1121], ["Ga", 0.6667, 0.8333, 0.1121], ["Ga", 0.5, 0.0, 0.1121], ["Ga", 0.6667, 0.3333, 0.1121], ["Ga", 0.8333, 0.6667, 0.1121], ["Ga", 0.8333, 0.1667, 0.1121], ["N", 0.1667, 0.6667, 0.126], ["N", 0.3333, 1.0, 0.126], ["N", 0.1667, 0.1667, 0.126], ["N", 0.3333, 0.5, 0.126], ["N", 0.5, 0.8333, 0.126], ["N", 0.5, 0.3333, 0.126], ["N", 0.6667, 0.6667, 0.126], ["N", 0.8333, 1.0, 0.126], ["N", 0.6667, 0.1667, 0.126], ["N", 0.8333, 0.5, 0.126], ["N", 0.0, 0.8333, 0.126], ["N", 1.0, 0.3333, 0.126], ["Ga", 0.1667, 0.6667, 0.1682], ["Ga", 0.3333, 1.0, 0.1682], ["Ga", 0.1667, 0.1667, 0.1682], ["Ga", 0.3333, 0.5, 0.1682], ["Ga", 0.5, 0.8333, 0.1682], ["Ga", 0.5, 0.3333, 0.1682], ["Ga", 0.6667, 0.6667, 0.1682], ["Ga", 0.8333, 1.0, 0.1682], ["Ga", 0.6667, 0.1667, 0.1682], ["Ga", 0.8333, 0.5, 0.1682], ["Ga", 0.0, 0.8333, 0.1682], ["Ga", 1.0, 0.3333, 0.1682], ["N", 0.0, 0.5, 0.182], ["N", 0.1667, 0.8333, 0.182], ["N", 0.0, 0.0, 0.182], ["N", 0.1667, 0.3333, 0.182], ["N", 0.3333, 0.6667, 0.182], ["N", 0.3333, 0.1667, 0.182], ["N", 0.5, 0.5, 0.182], ["N", 0.6667, 0.8333, 0.182], ["N", 0.5, 0.0, 0.182], ["N", 0.6667, 0.3333, 0.182], ["N", 0.8333, 0.6667, 0.182], ["N", 0.8333, 0.1667, 0.182], ["Ga", 0.0, 0.5, 0.2243], ["Ga", 0.1667, 0.8333, 0.2243], ["Ga", 0.0, 0.0, 0.2243], ["Ga", 0.1667, 0.3333, 0.2243], ["Ga", 0.3333, 0.6667, 0.2243], ["Ga", 0.3333, 0.1667, 0.2243], ["Ga", 0.5, 0.5, 0.2243], ["Ga", 0.6667, 0.8333, 0.2243], ["Ga", 0.5, 0.0, 0.2243], ["Ga", 0.6667, 0.3333, 0.2243], ["Ga", 0.8333, 0.6667, 0.2243], ["Ga", 0.8333, 0.1667, 0.2243], ["N", 0.1667, 0.6667, 0.2381], ["N", 0.3333, 1.0, 0.2381], ["N", 0.1667, 0.1667, 0.2381], ["N", 0.3333, 0.5, 0.2381], ["N", 0.5, 0.8333, 0.2381], ["N", 0.5, 0.3333, 0.2381], ["N", 0.6667, 0.6667, 0.2381], ["N", 0.8333, 1.0, 0.2381], ["N", 0.6667, 0.1667, 0.2381], ["N", 0.8333, 0.5, 0.2381], ["N", 0.0, 0.8333, 0.2381], ["N", 1.0, 0.3333, 0.2381], ["H", 0.3333, 1.0, 0.2601], ["H", 0.1667, 0.1667, 0.2601], ["H", 0.3333, 0.5, 0.2601], ["H", 0.5, 0.8333, 0.2601], ["H", 0.6667, 0.6667, 0.2601], ["H", 0.6667, 0.1667, 0.2601], ["H", 0.8333, 0.5, 0.2601], ["H", 0.0, 0.8333, 0.2601], ["H", 1.0, 0.3333, 0.2601], ["N", 0.9273, 0.4577, 0.6469], ["O", 0.4938, 0.5256, 0.6461], ["O", 0.3507, 0.949, 0.8218], ["O", 0.8162, 0.8356, 0.6906], ["O", 0.5355, 0.361, 0.7926], ["O", 0.01, 0.1208, 0.7077], ["O", 0.1564, 0.6068, 0.9189], ["O", 0.7045, 0.8171, 0.9601], ["O", 0.3635, 0.0929, 0.7807], ["Ti", 0.6192, 0.8709, 0.8405], ["Ti", 0.8334, 0.7218, 0.8212], ["O", 0.003, 0.9856, 0.6445], ["O", 0.5779, 0.2421, 0.7428], ["O", 0.8745, 0.9898, 0.9126], ["O", 0.3239, 0.1439, 0.9614], ["Ti", 0.1013, 0.8652, 0.8741], ["O", 0.6448, 0.92, 0.7021], ["Ti", 0.8465, 0.3501, 0.939], ["Ti", 0.674, 0.0147, 0.6641], ["O", 0.3006, 0.6376, 0.6448], ["N", 0.4536, 0.6418, 0.6937], ["O", 0.9836, 0.763, 0.9106], ["Ti", 0.8063, 0.9249, 0.7829], ["Ti", 0.8064, 0.1857, 0.7837], ["Ti", 0.5485, 0.1289, 0.7104], ["O", 0.7206, 0.7953, 0.8451], ["N", 0.6909, 0.6319, 0.9113], ["O", 0.0074, 0.145, 0.8599], ["O", 0.4829, 0.9684, 0.7423], ["Ti", 0.0249, 0.6424, 0.9333], ["O", 0.0647, 0.5994, 0.753], ["Ti", 0.8102, 0.5914, 0.8888], ["O", 0.7108, 0.7226, 0.7859], ["O", 0.6577, 0.8373, 0.6467], ["Ti", 0.504, 0.1942, 0.944], ["O", 0.9191, 0.1248, 0.8024], ["O", 0.6641, 0.5448, 0.686], ["O", 0.15, 0.0005, 0.8457], ["Ti", 0.2646, 0.4945, 0.6678], ["N", 0.0192, 0.0094, 0.9574], ["O", 0.22, 0.1965, 0.8107], ["O", 0.8708, 0.8898, 0.7469], ["Ti", 0.2213, 0.8567, 0.6833], ["O", 0.1644, 0.3485, 0.6446], ["O", 0.1854, 0.7768, 0.8626], ["Ti", 0.9682, 0.8581, 0.671], ["O", 0.5055, 0.4705, 0.9607], ["O", 0.3572, 0.4882, 0.9127], ["O", 0.4255, 0.7545, 0.8451], ["Ti", 0.1699, 0.9852, 0.9427], ["O", 0.1574, 0.9843, 0.692], ["Ti", 0.3233, 0.1051, 0.8223], ["O", 0.269, 0.1915, 0.7391], ["O", 0.4792, 0.2188, 0.8404], ["Ti", 0.8388, 0.5469, 0.6728], ["O", 0.6605, 0.5505, 0.8242], ["Ti", 0.9173, 0.3351, 0.6733], ["Ti", 0.9722, 0.519, 0.7911], ["Ti", 0.05, 0.0952, 0.825], ["O", 0.2276, 0.4619, 0.7481], ["O", 0.8093, 0.3831, 0.8151], ["O", 0.1333, 0.323, 0.9565], ["O", 0.9275, 0.6557, 0.8007], ["Ti", 0.4995, 0.3554, 0.6657], ["O", 0.2038, 0.0002, 0.9056], ["Ti", 0.8367, 0.9814, 0.721], ["O", 0.8635, 0.6856, 0.9605], ["O", 0.9856, 0.4871, 0.9624], ["O", 0.868, 0.4361, 0.7006], ["N", 0.6804, 0.3116, 0.9591], ["Ti", 0.2804, 0.756, 0.8295], ["O", 0.6539, 0.3798, 0.6454], ["Ti", 0.8644, 0.1008, 0.8839], ["O", 0.361, 0.2306, 0.6435], ["Ti", 0.812, 0.7874, 0.9362], ["O", 0.495, 0.4672, 0.7498], ["O", 0.8433, 0.1609, 0.9634], ["O", 0.7111, 0.4397, 0.8667], ["O", 0.622, 0.1288, 0.793], ["O", 0.3583, 0.7858, 0.7887], ["Ti", 0.1968, 0.1693, 0.7052], ["O", 0.652, 0.9157, 0.8019], ["Ti", 0.614, 0.6787, 0.6737], ["O", 0.3131, 0.3659, 0.6949], ["Ti", 0.0579, 0.5828, 0.7146], ["N", 0.8693, 0.4899, 0.9148], ["O", 0.8616, 0.6955, 0.6454], ["Ti", 0.3814, 0.5091, 0.7279], ["N", 0.0088, 0.7011, 0.6905], ["Ti", 0.2353, 0.5083, 0.9349], ["O", 0.1544, 0.8241, 0.9599], ["O", 0.9176, 0.2455, 0.912], ["Ti", 0.6538, 0.375, 0.8299], ["Ti", 0.2775, 0.5956, 0.779], ["O", 0.4034, 0.5555, 0.7975], ["O", 0.7113, 0.1742, 0.6902], ["Ti", 0.5124, 0.4722, 0.9226], ["Ti", 0.5562, 0.5467, 0.7897], ["O", 0.4876, 0.0285, 0.9573], ["O", 0.4725, 0.2261, 0.6938], ["N", 0.1453, 0.5735, 0.8087], ["O", 0.4176, 0.9581, 0.6914], ["O", 0.3311, 0.6254, 0.9622], ["O", 0.249, 0.7223, 0.7068], ["O", 0.1018, 0.4538, 0.6907], ["O", 0.8412, 0.1585, 0.6471], ["O", 0.1903, 0.849, 0.6458], ["O", 0.9415, 0.9145, 0.8073], ["Ti", 0.449, 0.2667, 0.7595], ["Ti", 0.4558, 0.9859, 0.7823], ["O", 0.5453, 0.0104, 0.6424], ["O", 0.4341, 0.6965, 0.7455], ["O", 0.7848, 0.0554, 0.7538], ["O", 0.911, 0.3474, 0.7684], ["Ti", 0.9671, 0.1433, 0.942], ["Ti", 0.4496, 0.8095, 0.7157], ["O", 0.7024, 0.0287, 0.8651], ["O", 0.4965, 0.3008, 0.9142], ["O", 0.916, 0.7316, 0.8584]]}, "definitions": "The barrier for holes is the channel's valence edge less the insulator's, and that for electrons is the insulator's conduction edge less the channel's. By our own rule, the glass's valence edge passes over one filled level for every 20 anions, which in oxides usually puts it 0.2 to 0.7 eV under the highest, and with nitrogen can put it further. Its conduction edge passes over up to as many empty levels that are spread over fewer than ten atoms.", "run_times": ["r²SCAN and HSE06 on the channel's crystal (4 atoms): 11 s on 16 vCPUs (Intel Xeon).", "melt, quench and vibrations of the glass with PET-MAD, 6 runs (105 atoms): 2,280 to 2,873 s each on 4 vCPUs (AMD EPYC).", "r²SCAN relaxation of the glass in the DFT code, 6 runs (105 atoms): 161 to 489 s each on 16 vCPUs (AMD EPYC).", "levels of the glass in the DFT code, once with HSE06 and twice with dielectric-dependent PBE0, 6 runs (105 atoms): 326 to 529 s each on 16 vCPUs (AMD EPYC, Intel Xeon).", "melt and quench of the insulator on the channel with PET-MAD, 10 runs (287 atoms): 618 to 3,534 s each on 16 vCPUs (AMD EPYC, Intel Xeon).", "r²SCAN relaxation of the stack in the DFT code, 10 runs (377 atoms): 411 to 953 s each on 16 vCPUs (AMD EPYC, Intel Xeon)."]}